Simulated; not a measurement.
{"formula": "LiCa4Ag3", "space_group": "Pmm2", "property": "optical response and colour of a metal", "method": {"name": "r²SCAN", "program": "dft", "known_error": "In our tests on 21 metals, its reflectance near 633 nm missed the measured one by 4 percentage points in the median, but by 19 to 28 in copper, TiN and AuAl₂, and in an earlier test by 38 in VN."}, "notes": ["The spectrum is that of independent particles, without local fields or spin–orbit coupling. The free electrons' damping isn't calculated, but taken as 0.1 eV. The transitions between bands are smeared by 0.1 eV, and their lifetimes, which would smooth peaks and dips, are left out.", "A reflectance is a flat surface's at normal incidence, and the colour is that of its mirror reflection in daylight. They and ε are means over polarisations. The film is free-standing and has that mean ε, and the sunlight is AM1.5G. The sphere is far smaller than the wavelength, and a value for a range is a mean over photon energy.", "r²SCAN puts the filled d bands of Ag too high, so any transitions from them begin too low, in a true metal by some tenths of an eV.", "The lowest plasmon is taken as the first energy at which ε₁ rises through zero with an ε₂ under 2, or under 5 if that zero is sharp. The strongest peak of energy loss can lie far higher."], "values": {"unscreened_plasma_energy_of_free_electrons_eV": 4.2, "least_unscreened_plasma_energy_over_polarisations_eV": 3.85, "polarisation_of_plasmon_and_onset": "along b", "lowest_plasmon_eV": 4.08, "interband_onset_eV": null, "width_of_clear_window_above_plasmon_eV": 0.0, "reflectance_percent": {"450 nm": 69, "550 nm": 74, "633 nm": 77, "650 nm": 78}, "permittivity_at_633_nm": {"ε1": -11, "ε2": 5.9}, "interband_ε2": {"0.5 eV": 81, "0.75 eV": 43, "1 eV": 23, "1.25 eV": 16, "1.5 eV": 11, "2 eV": 5.4, "3 eV": 2.2, "5 eV": 2.5}, "plasmonic_quality_−ε1/ε2_at_633_nm": 1.9, "colour_CIELAB": {"L*": 89, "a*": 1, "b*": 4, "C*": 4}, "sunlight_absorbed_by_an_opaque_piece_percent": 23, "daylight_through_a_10_nm_film_percent": 53, "width_of_hyperbolic_range_eV": 0.0, "absorption_of_a_small_sphere_in_water_um2_per_um3": {"400 to 700 nm": 58, "700 to 1350 nm": 4.3}, "mean_interband_ε2_from_800_to_2500_nm": 31}, "structure": {"cell": {"a": 4.205, "b": 4.572, "c": 11.51}, "sites": [["Li", "1a", 0, 0, 0], ["Ca", "1a", 0, 0, 0.3057], ["Ca", "1b", 0, 0.5, 0.5807], ["Ca", "1c", 0.5, 0, 0.7876], ["Ca", "1d", 0.5, 0.5, 0.0866], ["Ag", "1b", 0, 0.5, 0.8699], ["Ag", "1c", 0.5, 0, 0.5137], ["Ag", "1d", 0.5, 0.5, 0.3671]], "relaxed_in": "r²SCAN", "starting_structure": "a calculated one from the Alexandria database"}, "ground_state": {"method": "r²SCAN", "program": "dft", "energy_above_hull_meV_per_atom": 21, "magnetic_order": "none"}, "notes_on_the_results": {"notes": ["The free electrons' plasma energy is 4.20 eV (3.9 along a, 4.8 along b and 3.9 along c). The plasmon is given for light polarised along b, where the crystal conducts best. With the transitions between bands, the lowest plasmon lies at 4.08 eV, where that polarisation's ε₁ rises through zero and ε₂, with the free electrons' part, is 1.9. By axis, the lowest plasmons are: 4.08 eV along a, 4.08 eV along b and 4.39 eV along c.", "Up to 8 eV, the mean ε₂ of the transitions between bands has a local peak of 3.5 at 5.5 eV. For light polarised along b, the ε₂ of the transitions between bands is already over 1 at 0.3 eV, the lowest energy that is looked at, so no onset is given. It is over 1 at the plasmon, so no clear window, in which it would stay under 1, opens there.", "At 633 nm, depending on the polarisation, it reflects 74% along a, 80% along b and 78% along c, a contrast of 6 points.", "Between 0.5 and 5 eV, a small sphere of it in water absorbs with its most prominent peak at 3.21 eV, where its cross-section for each volume is 158 μm² per μm³ and ε is −2.9 + 1.8i for the polarisation that absorbs most. The sphere's plasmon needs ε₁ near −3.5 and a small ε₂.", "From 5.57 eV to 5.97 eV, ε₁ is negative for one polarisation and positive for another, and that is the widest of several such stretches. But to count as hyperbolic it has to be larger in size than ε₂ in both, and no such range is 0.05 eV wide. Within that stretch it comes nearest at 5.83 eV, where ε is 0.45 + 3.6i along a, −0.30 + 2.9i along b and −0.44 + 3.4i along c."]}, "run_times": {"this_property": ["r²SCAN single point with independent-particle optics (8 atoms, 288 k-points, 144-point k-mesh for the optics, 133 bands, k·p interpolation between the k-points): 2.0 min on 4 vCPUs (Intel Xeon)."]}}